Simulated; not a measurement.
{"formula": "K3Ag3As2", "space_group": "R-3m", "property": "point defect", "of": {"defect": "interstitial As"}, "method": {"name": "HSE06 supercell at one k-point, with the atoms held where r²SCAN+rVV10 left them after a search in PBEsol, and corrected for its size", "program": "VASP 6.6.1, with our DFT code for the band gap and the permittivities, and pydefect 0.10.1 for the correction", "known_error": "This sort of defect wasn't checked systematically, but donors' levels deeper than 0.1 eV were 0.3 eV from measured ones on average, and anion vacancies' 0.5 eV; it binds localised holes less deeply than our study in r²SCAN, by up to 2 eV in the widest gaps."}, "notes": ["Charges from +3 to −3 were calculated, in a supercell of 48 atoms whose images lie 11.5 Å apart. There, at one mean-value k-point, away from Γ, VASP relaxed 26 defect structures with PBEsol, and then, with r²SCAN+rVV10, the best at each charge that the defect held. A relaxation stops, often at its first step in the second functional, once it is predicted to gain under 4 meV more in the first or 8 meV in the second, and that gain is counted. One that runs out of steps may have up to 50 meV left. The size correction (after Kumagai and Oba) uses a static permittivity of 11.6 to 11.9 by axis.", "VASP then ran HSE06 on six of the defect's structures and on the perfect cell, with the atoms held. Those are the states that were stable in r²SCAN or might become so, and the hybrid hasn't tested any other charge. The valence-band top is the perfect cell's highest level, moved by r²SCAN's step from its k-point to the true top, and the gap of 1.6 eV is HSE06's by our DFT code.", "Each charge's spin was chosen at a k-point that splits degenerate levels, and in PBEsol unless another came close there, so a higher one may be the true one. Only its likeliest places were calculated, so a lower one may have been missed. Only the nearest neighbours are listed, so longer bonds may be left out.", "The remaining notes are on the crystal's structure and ground state.", "The gap in r²SCAN+rVV10 is typically 20 to 30% too narrow, by our tests."], "caution": "Some of these results are doubtful; see the notes after them.", "values": {"host_band_gap_eV": 1.64, "stable_charges": [1, 0, -1], "transition_levels": [{"charges": "+1/0", "above_valence_band_eV": 0.17, "below_conduction_band_eV": 1.47}, {"charges": "0/-1", "above_valence_band_eV": 1.09, "below_conduction_band_eV": 0.55}]}, "structure": {"cell": {"a": 5.909, "c": 21.313}, "sites": [["K", "3a", 0, 0, 0], ["K", "6c", 0, 0, 0.4089], ["Ag", "9d", 0.5, 0, 0.5], ["As", "6c", 0, 0, 0.2557]], "relaxed_in": "r²SCAN+rVV10", "starting_structure": "a measured one from the Crystallography Open Database"}, "ground_state": {"method": "r²SCAN+rVV10", "program": "our DFT code", "energy_above_hull_meV_per_atom": 0, "magnetic_order": "none"}, "notes_on_the_results": {"notes": ["As the Fermi level rises through the gap, the defect's charge goes from +1 to 0, then −1. (+1/0) lies 0.17 eV above the valence-band top and 1.47 eV below the conduction-band bottom. (0/−1) lies 1.09 eV above the valence-band top and 0.55 eV below the conduction-band bottom.", "Counting from the valence-band top, the study from r²SCAN+rVV10's energies, in the same gap, has (+1/0) unsettled at 0.19 eV; (0/−1) at 1.17 eV. That study's energy at a charge of 0 isn't plain r²SCAN's, whose self-interaction tends to spread a carrier. The trapped hole's energy is taken from its orbital, as calculated in the same structure without that carrier.", "At a charge of −1, it has 1 As at 2.44 Å and 2 Ag at 2.47 to 2.70 Å, and one As atom has moved 1.2 Å away from it. At a charge of 0, with one unpaired electron and 64% of the atoms' spin on two As, it has 1 As at 2.35 Å and 2 Ag at 2.48 to 2.76 Å, and one As atom has moved 1.2 Å away from it. At a charge of +1, with two unpaired electrons and 41% of the atoms' spin on one As, it has 1 As at 2.49 Å, 3 Ag at 2.56 to 2.84 Å and 1 K at 2.99 Å, and one K atom has moved 0.9 Å away from it.", "With self-interaction taken out, the study in r²SCAN traps a hole 1.17 eV from the valence-band top, at a charge of 0. Methods can differ by half an eV or more on such a carrier, even on one structure.", "In r²SCAN another spin lay about as low at a charge of +1. The hybrid wasn't run with that spin, so such a charge may be more stable than it seems here."]}, "run_times": {"this_property": ["Our DFT code, r²SCAN single point, 2 runs (8 atoms): 6 s (50 k-points) and 6 s (196 k-points) on 4 vCPUs (AMD EPYC).", "Our DFT code, r²SCAN single point with band energies, 2 runs (8 atoms, 50 k-points): 4 s (bands at 12 k-points) and 7 s (bands at 48 k-points) on 4 vCPUs (AMD EPYC).", "Our DFT code, HSE06 single point with band energies (8 atoms, 108 k-points, bands at 2 k-points): 78 s on 16 vCPUs (AMD EPYC).", "Our DFT code, r²SCAN single point with band energies (8 atoms, 108 k-points, bands at 4 k-points): 8 s on 4 vCPUs (AMD EPYC).", "Our DFT code, r²SCAN DFPT Γ-point phonons, permittivity and Born charges with their ground state (8 atoms, 128 k-points, further k-points of its own for the field's response): 62 s on 16 vCPUs (AMD EPYC).", "pydefect, finite-size charge corrections, 42 runs: 2 to 5 s each on 4 vCPUs, summing to 95 s.", "Its runs, timed or not, include those on the perfect crystal, and the semilocal search for the defect's structures."]}}